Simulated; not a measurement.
{"formula": "Cu2CdSnTe2Se2", "space_group": "Fmm2", "property": "lattice thermal conductivity", "of": {"temperature_K": 600}, "method": {"name": "the phonons' Boltzmann equation with three-phonon, four-phonon and isotope scattering but none by electrons, and wave-like tunnelling between branches, on forces from r²SCAN+rVV10", "program": "The DFT code, phono3py 4.13 and FourPhonon 1.3, with our own scripts for the force constants", "known_error": "In our tests near 300 K, some in PBEsol, crystals that were too anharmonic for this method or had imaginary modes came out at 0.3 to 4 times the measured value."}, "notes": ["Te and Se are ordered here on sites with like surroundings, over which a real sample may mix them at random. The conductivity is the ordered model's. Scattering by disorder is left out, so the disordered alloy's may be several times lower, above all where it mixes unlike masses.", "The supercells' electrons are smeared by 0.2 eV, which weakens any anomaly that comes from the Fermi surface.", "Wavevectors q are in the reciprocal axes of the conventional cell.", "The values leave out spin–orbit coupling.", "The remaining notes are on the crystal's structure and ground state.", "r²SCAN+rVV10 puts Cu's and Ag's filled d levels too high, so such a compound's gap is typically 0.6 to 1.1 eV too narrow, and can close."], "caution": "Some of these results are doubtful; see the notes after them.", "structure": {"cell": {"a": 8.509, "b": 8.541, "c": 11.839}, "sites": [["Cu", "8b", 0.25, 0.25, 0], ["Cd", "4a", 0, 0, 0.2267], ["Sn", "4a", 0, 0, 0.7333], ["Te", "8c", 0, 0.2505, 0.881], ["Se", "8d", 0.242, 0, 0.5982]], "relaxed_in": "r²SCAN+rVV10", "starting_structure": "a calculated one from the Open Quantum Materials Database"}, "values": {"conductivity_W_per_m_K": null}, "ground_state": {"method": "r²SCAN+rVV10", "program": "dft", "energy_above_hull_meV_per_atom": 32, "magnetic_order": "none"}, "notes_on_the_results": {"notes": ["The conductivity isn't settled, since in displacements as large as thermal motion's at 600 K the cubic forces are 32.2% of the harmonic ones, and we trust force constants of the lattice at rest only up to 30%. Its phonons' widths are on average 7.9% of their frequencies. The fitted force constants give no imaginary phonon.", "The solution itself came to 1.77 W/(m K), as a mean over directions. That and the figures below may be far off, and count as no values. In our tests, crystals that were too anharmonic mostly came out at 0.4 to 0.9 times their measured conductivities, but CuI at 4 times. The force constants were fitted to the forces in 178 randomly displaced supercells, without the long-range forces of Born charges, which need a gap.", "By direction, the solution came to 1.96 W/(m K) along a, 1.84 along b and 1.51 along c.", "In r²SCAN+rVV10 the crystal has no gap, or one of under 0.1 eV. Heat that electrons carry, which is most of a good metal's, is left out, and so is their scattering of phonons. In our test, InAs, InSb and black phosphorus, whose calculated gaps are under 0.1 eV, came within 13% of their measured conductivities. Cu, TiC and θ-TaN came within 15% of the lattice's part in published calculations that have that scattering, but W was 4 times as high. Al was about 2 to 3.5 times as high as published even without it. TiN, HfN, TaC and NbC, which were checked for their high values, were 4 to 9 times as high as published lattice parts.", "The heat capacity is 1.53 MJ/(m³ K). In displacements as large as classical thermal motion's, the cubic forces are 32% of the harmonic ones. The strongest bonds set that figure, which says little of a loosely held atom. Over all the modes, most of which carry little heat, the phonons' widths are on average 7.9% of their frequencies, and would be 4.8% without four-phonon scattering. Four-phonon collisions make 30% of the scattering of those that carry the heat.", "Half of the heat is carried by phonons below 26 cm⁻¹, and nine tenths below 67, in a spectrum that reaches 217. Half is carried by free paths of over 47 nm, in modes that hold 0.53% of the heat capacity. Half is carried by phonons that are faster than 1.8 km/s, and half by those that live longer than 22 ps. These medians follow whichever modes still carry the heat, so more scattering can raise them.", "By frequency, in steps of 10 cm⁻¹ from zero, the shares of the heat are 6, 31, 22, 19, 5, 4, 3, 3 and 2%, with 4% above 90. By branch, counted from the lowest at each wavevector, the first 6 carry 31, 32, 18, 1, 2 and 2%, and the other 18 together 13%.", "These are the 8 modes with the largest shares of the heat on this mesh of 1,620 wavevectors, each with its number of equivalent wavevectors, its frequency, speed and lifetime, and their joint share: branch 3 at q = (0, 0, 1/5), ×2, 20 cm⁻¹, 3.5 km/s, 77 ps, 3.1%; branch 3 at q = (1/9, 0, 0), ×2, 17 cm⁻¹, 3.8 km/s, 76 ps, 2.7%; branch 2 at q = (0, 1/9, 0), ×2, 9 cm⁻¹, 2.1 km/s, 240 ps, 2.5%; branch 3 at q = (1/9, 1/9, 0), ×4, 21 cm⁻¹, 3.5 km/s, 43 ps, 2.2%; branch 3 at q = (0, 1/9, 0), ×2, 17 cm⁻¹, 3.9 km/s, 56 ps, 1.9%; branch 1 at q = (1/9, 1/9, 0), ×4, 13 cm⁻¹, 2.0 km/s, 110 ps, 1.8%; branch 2 at q = (0, 0, 1/5), ×2, 12 cm⁻¹, 2.1 km/s, 130 ps, 1.8%; branch 2 at q = (1/9, 1/9, 1/5), ×8, 18 cm⁻¹, 2.0 km/s, 49 ps, 1.8%. The modes nearest Γ also stand for the longer waves that the mesh misses, so their shares, and those of the lowest frequencies, depend on the mesh. The four-phonon rates are sampled at random, so the lifetime and share of a mode that is scattered mostly that way can be far off.", "It would be 45% higher without four-phonon scattering, the same with one isotope of each element, and 1% lower by relaxation times, which treat every collision as resisting the flow. Tunnelling between modes gives 8% of it, or 0.14 W/(m K), which is left out of the shares of the heat above. Our own correction for the longest sound waves, which phono3py's mesh samples poorly, gives 12% of the conductivity. In grains of 100 nm, whose walls scatter every phonon, it is 1.16 W/(m K), or 66% as much. That includes 0.14 W/(m K) of tunnelling, which was calculated again with the walls' scattering added to the modes' widths. Of the heat in those grains, tunnelling aside, half is carried below 33 cm⁻¹ and nine tenths below 80, and the lowest three branches carry 72%. With tunnelling, the conductivity within such a grain is 1.34 W/(m K) along a, 1.23 along b and 0.91 along c. Tunnelling isn't calculated again for the mean values without four-phonon scattering and with one isotope of each element, but is held at 0.14 W/(m K).", "By the fitted force constants, the lowest optical mode at Γ is 42 cm⁻¹, moving the atoms mostly along b, with 33% of its kinetic energy on Cu, 25% on Cd, 23% on Se and 17% on Te; and the lowest mode of the waves that double the cell, at the zone-boundary point q = (0, 0, 1), is 32 cm⁻¹, moving the atoms mostly along a, with 44% of its kinetic energy on Te, 28% on Cu and 12% on Cd. Under 40 cm⁻¹ the fit can be off by tens of cm⁻¹, and can hide a weak instability. A mode can be low because its atoms are heavy, so these shares needn't show which atom is held most loosely.", "At 600 K its phonons are strongly damped. Heat then also shifts their frequencies, which is left out, and can change the value by a third or more.", "A separate calculation of its harmonic spectrum, by frozen waves, found no imaginary mode at its own wavevectors."]}, "run_times": {"this_property": ["Drawing of randomly displaced supercells: 1 s on 4 vCPUs (AMD EPYC).", "r²SCAN+rVV10 single point, 182 runs: from 16 s (32 atoms, 16 k-points) to 1.8 min (40 atoms, 60 k-points) on 16 vCPUs (AMD EPYC), summing to 1.8 h.", "phono3py and FourPhonon, phonon Boltzmann transport with three-phonon scattering and randomly sampled four-phonon processes, after a fit of force constants to given forces (8 atoms, 1,620 three-phonon q-points): 9.1 min on 16 vCPUs (AMD EPYC).", "Together these used 31 vCPU-hours."]}}